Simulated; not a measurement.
{"formula": "Bi3TiSbO9", "space_group": "P2_1", "property": "large polarons", "method": {"name": "r²SCAN, by Fröhlich's model and Feynman's solution of it, from the band masses, the Born charges and the vibrations at Γ", "program": "dft", "known_error": "In our tests on six simple semiconductors and halides, the electrons' coupling lay within 20% of the value that follows from measurements in five (listed by Devreese, arXiv:cond-mat/0004497) and was half of it in CuCl (whose measured phonon we took from memory), and holes, edges of d or f bands and compounds of Pb, Bi or Po weren't tested."}, "notes": ["Spin–orbit coupling is left out. Where an edge is made of the levels of Bi or Sb, other than s levels, it can change that carrier's mass severalfold, and the other values change with the mass.", "Masses are in electron masses, at the polar phonons' energy from each band edge, and α is the Fröhlich coupling. The model leaves out short-range forces, which can trap a carrier whatever its α.", "Here k is in the reciprocal vectors of the cell that is given.", "The remaining notes are on the crystal's structure and ground state.", "With spin–orbit coupling a gap in r²SCAN is usually too narrow, so it needn't be nearer the real one than the gap without."], "caution": "Some of these results are doubtful; see the notes after them.", "values": {"electron_frohlich_coupling": 3.92, "electron_polaron_binding_meV": 217, "electron_polaron_mass_m_e": 6.5, "hole_frohlich_coupling": 5.52, "hole_polaron_binding_meV": null, "hole_polaron_mass_m_e": null, "mean_longitudinal_polar_phonon_meV": 52}, "structure": {"cell": {"a": 5.4, "b": 5.434, "c": 12.973, "beta": 101.4}, "sites": [["Bi", "2a", 0.0239, 0, 0.1008], ["Bi", "2a", 0.2469, 0.9896, 0.492], ["Bi", "2a", 0.4333, 0.008, 0.8992], ["Ti", "2a", 0.1602, 0.4402, 0.3179], ["Sb", "2a", 0.333, 0.4313, 0.6692], ["O", "2a", 0.0296, 0.2045, 0.632], ["O", "2a", 0.0315, 0.4368, 0.1838], ["O", "2a", 0.0887, 0.7047, 0.6287], ["O", "2a", 0.2401, 0.2324, 0.9987], ["O", "2a", 0.2579, 0.7311, 0.9997], ["O", "2a", 0.3252, 0.4037, 0.5105], ["O", "2a", 0.349, 0.4328, 0.8182], ["O", "2a", 0.3604, 0.1274, 0.333], ["O", "2a", 0.4618, 0.6231, 0.3266]], "relaxed_in": "r²SCAN", "starting_structure": "a guess, made by putting other elements into another crystal's structure, and relaxing or resizing it with learned potentials"}, "ground_state": {"method": "r²SCAN", "program": "dft", "energy_above_hull_meV_per_atom": 5, "magnetic_order": "none"}, "notes_on_the_results": {"notes": ["ε∞ is 5.59 and ε₀ is 50.6, and 1/ε∞ − 1/ε₀, as a mean over directions, is 0.159. The longitudinal polar modes that screen most lie between 17 and 95 meV. One mean stands for them only roughly.", "Electrons, at a point near k = (0.01, 0.38, −0.47): the conductivity mass is 2.5, and α uses ⟨√m⟩² = 2.1. Summed over the polar modes, α is 3.92, and with a mean phonon of 52 meV the length √(ħ/2mω) is 5.9 Å. The polaron is bound by 217 meV, and its mass is 6.5. So heavy a carrier, with so short a length, may really be a small polaron, which this model doesn't describe.", "Holes, at a point near k = (0.23, 0.3, −0.52): the conductivity mass is 5.0, and α uses ⟨√m⟩² = 4.1. Summed over the polar modes, α is 5.52, and with a mean phonon of 52 meV the length √(ħ/2mω) is 4.2 Å. The polaron is bound by 317 meV, and its mass is 29. With the band's anisotropy, the coupling adds to the polaron's mass, to first order, as α = 6.15 would in a round band. By direction and band, the masses run from about 2.5 to 11 or more, so one mass stands for them only roughly. The polaron's binding and mass count as no value, since so strongly coupled a carrier may well trap itself and hop, which a large polaron's model doesn't describe.", "Each band within 0.12 eV of an edge is calculated out to 0.4 Å⁻¹ from it, and interpolated smoothly between the calculated directions. The conductivity mass is from the carriers' mean squared speed in those bands, by Boltzmann's weights. Their kT is set to two fifths of the phonons' energy, so that a parabolic band's current would be carried at that energy.", "For the coupling and the range of masses, a band is taken as a parabola in each direction, which understates α and the polaron's mass where it flattens further out. Where it doesn't reach the phonons' energy, the parabola is fitted where it comes nearest to that, and is rough. In the coupling, a split-off band counts by its Boltzmann factor at 300 K, or is left out if it's over 0.04 eV away and flat in some direction. A polaron's mass is the conductivity mass times the factor that Feynman's whole solution gives for the ellipsoid that best fits its band.", "The remaining notes are on the crystal's structure and ground state.", "Without spin–orbit coupling, a wide gap in r²SCAN of an oxide of Bi is typically within about 10% of the measured edge of absorption."]}, "run_times": {"this_property": ["r²SCAN DFPT Γ-point phonons, permittivity and Born charges with their ground state (28 atoms, 30 k-points, further k-points of its own for the field's response): 89 s on 16 vCPUs (AMD EPYC).", "r²SCAN DFPT Γ-point phonons with their ground state (28 atoms, 112 k-points): 3.3 min on 16 vCPUs (AMD EPYC).", "r²SCAN single point with band energies, 5 runs (28 atoms, 30 k-points): from 8 s (bands at 21 k-points) to 84 s (bands at 393 k-points) on 16 vCPUs (AMD EPYC), summing to 3.3 min.", "r²SCAN single point with band energies, 2 runs (28 atoms, 30 k-points, bands at 1 k-point): 11 to 12 s each on 4 vCPUs (AMD EPYC).", "Together these used 2.2 vCPU-hours."]}}